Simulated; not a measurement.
{"formula": "ZnIn2Te4", "space_group": "I-4", "property": "an insulator's band gap by Slater's half-occupation idea, a semilocal stand-in for GW", "method": {"name": "the DFT-1/2 method, starting from the crystal as relaxed in r²SCAN+rVV10", "program": "VASP 6.6.1; Quantum ESPRESSO 7.5 for the free atoms' tabulated potentials", "run_in": "PBEsol-1/2", "in_general": "Ferreira, Marques and Teles's method (2008) adds to PBEsol the change in an atom's potential on losing half an electron, cut off to give the widest gap. It is self-consistent, without spin–orbit coupling. Against Tran and Blaha's measured gaps (2017), ours average 0.3 eV too wide for 32 semiconductors (at worst 1.0), and too narrow for five wide-gap oxides (0.5), seven wide-gap halides (1.0), and copper(I) oxide and halides (0.9). Quantum ESPRESSO's atomic code gives that change in the potential, and VASP the levels. Our own scripts trim the change, add it to the PAW data, choose the shells and radii, and find the band edges.", "caveats": ["Its base functional and its rule for d shells were kept here partly because the alternatives overshot measured gaps further, and this crystal may have been among those compared."]}, "structure": {"cell": {"a": 6.157, "c": 12.335}, "sites": [["Zn", "2a", 0, 0, 0], ["In", "2b", 0, 0, 0.5], ["In", "2c", 0, 0.5, 0.25], ["Te", "8g", 0.2134, 0.2648, 0.8676]], "relaxed_in": "r²SCAN+rVV10", "starting_structure": "a calculated one from the Materials Project"}, "values": {"band_gap_in_PBEsol-1/2_in_eV": 1.76, "excess_of_the_least_direct_gap_over_the_band_gap_in_PBEsol-1/2_in_eV": 0}, "notes_on_the_results": {"notes": ["Band gap in PBEsol-1/2, by VASP, on the structure that r²SCAN+rVV10 gave: 1.76 eV, direct, at Γ.", "In plain PBEsol, the valence top's projection on the atoms' orbitals is 85% Te p. Half an electron was taken from Te 5p.", "The radius was scanned on a coarser k-mesh, where plain PBEsol gives a gap of 0.85 eV. With Te 5p's potential cut off at 1.81, 2.12 and 2.47 Å, the gap is 1.51, 1.74 and 1.64 eV, so 2.18 Å was taken, at the peak of a curve through those.", "With the correction, the projection is 86% Te p at the valence top, and 39% In s, 28% Te p and 23% Te s at the conduction bottom.", "Band gap in r²SCAN+rVV10 itself, by our DFT code in the ground state: 1.37 eV, direct, at Γ."]}, "run_times": {"this_calculation": ["VASP, PBEsol-1/2 ground state and band-edge search, with the coarser runs that choose the correction (7 atoms, 36 k-points): 1.7 min on 16 vCPUs (Intel Xeon)."]}}